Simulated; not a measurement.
{"formula": "Sc2VAuN", "space_group": "P4/mmm", "property": "electric field gradients and quadrupole couplings", "method": {"name": "r²SCAN", "program": "dft", "known_error": "These runs use the DFT code's usual PAW data, as the ground state did."}, "notes": ["The gradients are for atoms at rest. Vzz is the tensor's principal value of largest size. A coupling is the size of eQVzz/h, for the isotope's tabulated quadrupole moment Q (Stone, IAEA, INDC(NDS)-0833, 2021).", "Spin–orbit coupling is left out, which can move the gradients at and beside Au. In our tests it moved some heavy elements' by next to nothing, and Bi's in Bi₂Se₃ by over half.", "The gradients are those of the magnetic state, whose order, uneven filling of the orbitals or slight distortion can give a site a gradient or an asymmetry that the structure's symmetry forbids. Where it makes a site's atoms differ, the largest is given. An NQR line leaves out the hyperfine field of that order, which would split it.", "The remaining notes are on the crystal's structure and ground state.", "r²SCAN can give a metal moments that are too large, or that the real one lacks, and can choose the wrong order."], "caution": "Some of these results are doubtful; see the notes after them.", "structure": {"cell": {"a": 4.456, "c": 3.911}, "sites": [["Sc", "2e", 0, 0.5, 0.5], ["V", "1a", 0, 0, 0], ["Au", "1c", 0.5, 0.5, 0], ["N", "1b", 0, 0, 0.5]], "relaxed_in": "r²SCAN", "starting_structure": "a calculated one from the Alexandria database"}, "values": {"sites": {"Sc": {"Vzz_1e21_V_per_m2": -4.95, "asymmetry": 0.1, "isotope": "45Sc", "quadrupole_coupling_size_MHz": 26.3, "highest_NQR_line_MHz": 5.64}, "V": {"Vzz_1e21_V_per_m2": -9.88, "asymmetry": 0.03, "isotope": "51V", "quadrupole_coupling_size_MHz": 12.4, "highest_NQR_line_MHz": 2.66}, "Au": {"Vzz_1e21_V_per_m2": 12.4, "asymmetry": 0.3, "Vzz_axis": "along c", "isotope": "197Au", "quadrupole_coupling_size_MHz": 164, "highest_NQR_line_MHz": 83.3}, "N": {"Vzz_1e21_V_per_m2": -1.79, "asymmetry": 0.09, "isotope": "14N", "quadrupole_coupling_size_MHz": 0.885, "highest_NQR_line_MHz": 0.682}}}, "ground_state": {"method": "r²SCAN", "program": "dft", "energy_above_hull_meV_per_atom": 55, "magnetic_order": "antiferromagnetic"}, "notes_on_the_results": {"notes": ["By Löwdin's projections in the DFT code, Au's d orbitals hold 9.56 electrons, and dxy + dx²−y² − (dxz + dyz)/2 − dz² is 0.00, with z along the axis of Vzz. These counts move charge from anions to cations, so they compare only between sites with like neighbours, and to about 0.03 electron. A positive imbalance makes Vzz more positive, but uneven p orbitals, which aren't counted, often outweigh it.", "The gradient at Au is less sure than the known error says. Those of linear gold(I) were 11 to 38% too small, and those of square-planar gold(III) up to 1.9 mm/s off, most of all where the measured one is near zero.", "At Sc, V and N, a coarser mesh of k-points may change the gradient by up to a quarter, or by 0.04 × 10²¹ V/m² where it is small."]}, "run_times": {"this_property": ["r²SCAN single point with electric field gradients (10 atoms, 2,548 k-points, spin-polarised): 52 s on 16 vCPUs (Intel Xeon).", "r²SCAN single point with electric field gradients on a coarser k-mesh as a check (10 atoms, 1,120 k-points, spin-polarised): 60 s on 16 vCPUs (Intel Xeon).", "r²SCAN single point (10 atoms, 576 k-points, spin-polarised): 17 s on 16 vCPUs (AMD EPYC).", "Together these used 34 vCPU-minutes."]}}